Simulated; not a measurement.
{"formula": "Rh5PdIn6", "space_group": "Cmmm", "property": "relaxed structure and formation energy", "method": {"name": "r²SCAN", "program": "dft", "known_error": "On alloys and other crystals with few anions or none in our tests, it missed measured formation enthalpies by 0.05 eV per atom and volumes by 1.5% on average. Its competing phases and elements may have used any of our builds. Put on one zero, their energies agreed within 0.13 meV per atom in nine of ten, but about one magnetic run in fifty ended in another state."}, "notes": ["A learned potential took the relaxation's first steps, and DFT finished it. No distortion of lower symmetry was looked for, except any that an order of spins or orbitals brings, so the crystal may be unstable against one.", "The hull is built from a list of measured and predicted phases of these elements, in the same method. Most of those were relaxed by a learned potential and then loosely by DFT, which in a few left the potential's cell as it was.", "In our tests the cohesive energies of 22 transition metals missed by 0.4 eV per atom on average, and a compound carries its elements' errors in proportion.", "The states at the Fermi level are averaged over about 0.1 eV.", "A label such as Rh1 counts that element's sites, in the structure's order.", "The formation energy is relative to fcc Rh, fcc Pd (ferromagnetic in r²SCAN, unlike the real metal; the moments lower that metal by about 10 meV per Pd atom) and tetragonal In.", "Our list of phases has no other structure of this formula, so none was compared."], "caution": "Some of these results are doubtful; see the notes after them.", "structure": {"cell": {"a": 4.603, "b": 13.817, "c": 6.271}, "sites": [["Rh", "2a", 0, 0, 0], ["Rh", "4i", 0, 0.3349, 0], ["Rh", "4j", 0, 0.3346, 0.5], ["Pd", "2d", 0, 0, 0.5], ["In", "4l", 0, 0.5, 0.2483], ["In", "8n", 0, 0.1683, 0.2494]], "relaxed_in": "r²SCAN", "before_relaxation": {"source": "a calculated one from the Alexandria database", "space_group": "Cmmm", "cell": {"a": 4.651, "b": 13.961, "c": 6.324}, "sites": [["Rh", "2a", 0, 0, 0], ["Rh", "4i", 0, 0.3351, 0], ["Rh", "4j", 0, 0.3347, 0.5], ["Pd", "2d", 0, 0, 0.5], ["In", "4l", 0, 0.5, 0.2485], ["In", "8n", 0, 0.1683, 0.2494]]}}, "values": {"formation_energy_eV_per_atom": -0.514, "energy_above_hull_meV_per_atom": 11, "cohesive_energy_eV_per_atom": 4.32, "band_gap_eV": 0.0, "states_at_fermi_level_per_eV_per_atom": 0.54, "unenhanced_sommerfeld_coefficient_mJ_per_K2_per_mol_of_atoms": 1.28, "density_g_per_cm3": 10.91, "volume_Å3_per_atom": 16.62, "magnetic_order": "none", "dimensions_of_bonding": 3, "is_polar": false, "nearest_neighbours_Å": {"Rh–In": 2.76, "Pd–In": 2.79}, "neighbours": {"Rh1": "8 In (4 at 2.78 and 4 at 2.80 Å), 2 Pd at 3.14 Å and 4 Rh at 3.24 Å", "Rh2": "8 In (2 at 2.76 and 6 at 2.78 Å) and 6 Rh (2 at 3.14, 2 at 3.24 and 2 at 3.29 Å)", "Rh3": "8 In (4 at 2.78 and 4 at 2.79 Å), 4 Rh (2 at 3.14 and 2 at 3.28 Å) and 2 Pd at 3.24 Å", "Pd": "8 In (4 at 2.79 and 4 at 2.81 Å) and 6 Rh (2 at 3.14 and 4 at 3.24 Å)", "In1": "6 Rh (2 at 2.76 and 4 at 2.78 Å), 2 Pd at 2.79 Å and 6 In (1 at 3.11, 1 at 3.16 and 4 at 3.27 Å)", "In2": "7 Rh (4 at 2.78, 2 at 2.79 and 1 at 2.80 Å), 1 Pd at 2.81 Å and 6 In at 3.13 to 3.27 Å"}, "lowest_mixture_of_other_formulas": [{"formula": "RhIn", "space_group": "Pm-3m", "share_of_atoms": 0.833, "formation_energy_eV_per_atom": -0.515, "structure_is_from": "the Materials Project"}, {"formula": "Pd13In9", "space_group": "P-3m1", "share_of_atoms": 0.087, "formation_energy_eV_per_atom": -0.588, "structure_is_by_analogy": true}, {"formula": "Pd2In3", "space_group": "P-3m1", "share_of_atoms": 0.079, "formation_energy_eV_per_atom": -0.556, "structure_is_from": "the Materials Project"}], "energy_above_that_mixture_meV_per_atom": 11}, "notes_on_the_results": {"notes": ["In a separate calculation of its elastic constants at 0 K, a strain lowered the structure's energy, so it came out mechanically unstable. These values are for it undistorted.", "The relaxed crystal is itself among the listed phases, one from Alexandria.", "No lower state came from starting with parallel or opposed spins."]}, "run_times": {"relaxation_and_ground_state": ["The learned potential PET-MAD, first guess at the structure, which DFT may not use (12 atoms): 9 s on 4 vCPUs (Intel Xeon).", "r²SCAN single point, 11 runs (12 atoms): from 12 s (160 k-points, light settings) to 67 s (160 k-points, spin-polarised, light settings) on 4 vCPUs, summing to 6.0 min.", "r²SCAN relaxation (12 atoms, 192 k-points, 9 steps): 18 s on 16 vCPUs (AMD EPYC).", "r²SCAN single point with band energies (12 atoms, 216 k-points, bands at 214 k-points): 12 s on 16 vCPUs (AMD EPYC).", "Together these used 33 vCPU-minutes."]}}